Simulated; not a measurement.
{"series": "A metal's adatom takes a ligand from the terrace and desorbs (the metal and its face: Ir on Ir(111); the element that it takes: F; the atoms of that element that it already has: 3; its other ligands, which are O atoms: 0)", "what_changes": "the atoms of that element on the cell's terrace", "about": "These values are gathered from the members' own records, and the series may have further members that aren't given here. A pair of members is compared in the methods that have both. The methods disagree on it if two put it in opposite orders, each by more than any stated margin, and it's otherwise too close to tell if one is within that margin. Signs are counted likewise. A percentage is null where the mean size is within the margin. Agreement between methods doesn't show that they're right.", "quantities": [{"quantity": "the barrier to the ligand's uptake, from the lowest earlier minimum, in eV", "methods_and_checks": ["Plane-wave PAW DFT on slabs in the DFT code, with no zero-point terms. A learned potential proposed the structures, r²SCAN+rVV10 converged them, and any other method is a single point on those. This sort of step hasn't been checked against measurements. In a related check of 14 measured bonds of H, O, Cl and I atoms to metals, r²SCAN+rVV10 overbound by a mean 12% (28% in the four with a halogen), where RPBE erred by 5%. RPBE has no dispersion term, so can put a state that dispersion binds, as it does a large adsorbed molecule, far too high. The methods' agreement is therefore also counted without it. Each member's path starts from just one arrangement. So a difference of several tenths of an eV, or as much as a barrier itself, may only reflect the side from which the ligand comes, or a missed path."], "members": [{"member": "1", "note": "Its own record lists a doubt. The barrier counts from before a move of 2.7 Å to the path's start, whose own saddle wasn't located. ", "r²SCAN+rVV10": 0.78, "rev-vdW-DF2": 0.81, "RPBE": 0.84}, {"member": "4", "note": "Its own record lists a doubt. It counts from a form of the surface 0.20 eV below the prepared one.", "r²SCAN+rVV10": 0.87, "rev-vdW-DF2": 0.89, "RPBE": 0.9}, {"member": "9", "note": "Its own record lists a doubt. Its path ends 0.22 eV above the lowest adsorbed product found.", "r²SCAN+rVV10": 0.82, "rev-vdW-DF2": 0.85, "RPBE": 0.86}], "agreement": {"margin": 0.03, "all methods but RPBE": {"on_each_member's_sign": {"agree": 3, "disagree": 0}, "on_each_pair's_order": {"agree": 3, "disagree": 0}}, "all methods": {"on_each_member's_sign": {"agree": 3, "disagree": 0}, "on_each_pair's_order": {"agree": 2, "disagree": 0, "too_close_to_tell": 1}}, "rev-vdW-DF2 against r²SCAN+rVV10": {"on_each_member's_sign": {"agree": 3, "disagree": 0}, "on_each_pair's_order": {"agree": 3, "disagree": 0}, "mean_difference": 0.0267, "mean_absolute_difference_as_percent_of_the_mean_size": 3.2, "mean_absolute_difference_in_changes_between_members_as_percent_of_their_mean_size": 11.1}, "RPBE against r²SCAN+rVV10": {"on_each_member's_sign": {"agree": 3, "disagree": 0}, "on_each_pair's_order": {"agree": 2, "disagree": 0, "too_close_to_tell": 1}, "mean_difference": 0.0433, "mean_absolute_difference_as_percent_of_the_mean_size": 5.3, "mean_absolute_difference_in_changes_between_members_as_percent_of_their_mean_size": 33.3}}}, {"quantity": "the reaction energy of the ligand's uptake, to the lowest adsorbed product found, in eV", "methods_and_checks": ["Plane-wave PAW DFT on slabs in the DFT code, with no zero-point terms. A learned potential proposed the structures, r²SCAN+rVV10 converged them, and any other method is a single point on those. This sort of step hasn't been checked against measurements. In a related check of 14 measured bonds of H, O, Cl and I atoms to metals, r²SCAN+rVV10 overbound by a mean 12% (28% in the four with a halogen), where RPBE erred by 5%. RPBE has no dispersion term, so can put a state that dispersion binds, as it does a large adsorbed molecule, far too high. The methods' agreement is therefore also counted without it."], "members": [{"member": "1", "note": "Its own record lists a doubt.", "r²SCAN+rVV10": 0.47, "rev-vdW-DF2": 0.52, "RPBE": 0.43}, {"member": "4", "note": "Its own record lists a doubt. It counts from a form of the surface 0.20 eV below the prepared one.", "r²SCAN+rVV10": 0.58, "rev-vdW-DF2": 0.6, "RPBE": 0.65}, {"member": "9", "note": "Its own record lists a doubt.", "r²SCAN+rVV10": 0.28, "rev-vdW-DF2": 0.37, "RPBE": 0.22}], "agreement": {"margin": 0.03, "all methods but RPBE": {"on_each_member's_sign": {"agree": 3, "disagree": 0}, "on_each_pair's_order": {"agree": 3, "disagree": 0}}, "all methods": {"on_each_member's_sign": {"agree": 3, "disagree": 0}, "on_each_pair's_order": {"agree": 3, "disagree": 0}}, "rev-vdW-DF2 against r²SCAN+rVV10": {"on_each_member's_sign": {"agree": 3, "disagree": 0}, "on_each_pair's_order": {"agree": 3, "disagree": 0}, "mean_difference": 0.0533, "mean_absolute_difference_as_percent_of_the_mean_size": 12.0, "mean_absolute_difference_in_changes_between_members_as_percent_of_their_mean_size": 23.3}, "RPBE against r²SCAN+rVV10": {"on_each_member's_sign": {"agree": 3, "disagree": 0}, "on_each_pair's_order": {"agree": 3, "disagree": 0}, "mean_difference": -0.01, "mean_absolute_difference_as_percent_of_the_mean_size": 12.8, "mean_absolute_difference_in_changes_between_members_as_percent_of_their_mean_size": 43.3}}}, {"quantity": "the desorption energy of the lowest adsorbed product found, in eV", "methods_and_checks": ["Plane-wave PAW DFT on slabs in the DFT code, with no zero-point terms. A learned potential proposed the structures, r²SCAN+rVV10 converged them, and any other method is a single point on those. This sort of step hasn't been checked against measurements. In a related check of 14 measured bonds of H, O, Cl and I atoms to metals, r²SCAN+rVV10 overbound by a mean 12% (28% in the four with a halogen), where RPBE erred by 5%. RPBE has no dispersion term, so can put a state that dispersion binds, as it does a large adsorbed molecule, far too high. The methods' agreement is therefore also counted without it."], "members": [{"member": "1", "note": "Its own record lists a doubt.", "r²SCAN+rVV10": 2.79, "rev-vdW-DF2": 2.43, "RPBE": 1.14}, {"member": "4", "note": "Its own record lists a doubt.", "r²SCAN+rVV10": 2.79, "rev-vdW-DF2": 2.41, "RPBE": 0.8}, {"member": "9", "note": "Its own record lists a doubt.", "r²SCAN+rVV10": 2.8, "rev-vdW-DF2": 2.37, "RPBE": 0.86}], "agreement": {"margin": 0.03, "all methods but RPBE": {"on_each_member's_sign": {"agree": 3, "disagree": 0}, "on_each_pair's_order": {"agree": 0, "disagree": 0, "too_close_to_tell": 3}}, "all methods": {"on_each_member's_sign": {"agree": 3, "disagree": 0}, "on_each_pair's_order": {"agree": 0, "disagree": 1, "too_close_to_tell": 2}}, "rev-vdW-DF2 against r²SCAN+rVV10": {"on_each_member's_sign": {"agree": 3, "disagree": 0}, "on_each_pair's_order": {"agree": 0, "disagree": 0, "too_close_to_tell": 3}, "mean_difference": -0.39, "mean_absolute_difference_as_percent_of_the_mean_size": 14.0, "mean_absolute_difference_in_changes_between_members_as_percent_of_their_mean_size": null}, "RPBE against r²SCAN+rVV10": {"on_each_member's_sign": {"agree": 3, "disagree": 0}, "on_each_pair's_order": {"agree": 0, "disagree": 0, "too_close_to_tell": 3}, "mean_difference": -1.86, "mean_absolute_difference_as_percent_of_the_mean_size": 66.6, "mean_absolute_difference_in_changes_between_members_as_percent_of_their_mean_size": null}}}, {"quantity": "the reaction energy, to the product in the gas, in eV", "methods_and_checks": ["Plane-wave PAW DFT on slabs in the DFT code, with no zero-point terms. A learned potential proposed the structures, r²SCAN+rVV10 converged them, and any other method is a single point on those. This sort of step hasn't been checked against measurements. In a related check of 14 measured bonds of H, O, Cl and I atoms to metals, r²SCAN+rVV10 overbound by a mean 12% (28% in the four with a halogen), where RPBE erred by 5%. RPBE has no dispersion term, so can put a state that dispersion binds, as it does a large adsorbed molecule, far too high. The methods' agreement is therefore also counted without it."], "members": [{"member": "1", "note": "Its own record lists a doubt.", "r²SCAN+rVV10": 3.26, "rev-vdW-DF2": 2.96, "RPBE": 1.57}, {"member": "4", "note": "Its own record lists a doubt. It counts from a form of the surface 0.20 eV below the prepared one.", "r²SCAN+rVV10": 3.37, "rev-vdW-DF2": 3.01, "RPBE": 1.45}, {"member": "9", "note": "Its own record lists a doubt.", "r²SCAN+rVV10": 3.08, "rev-vdW-DF2": 2.73, "RPBE": 1.09}], "agreement": {"margin": 0.03, "all methods but RPBE": {"on_each_member's_sign": {"agree": 3, "disagree": 0}, "on_each_pair's_order": {"agree": 3, "disagree": 0}}, "all methods": {"on_each_member's_sign": {"agree": 3, "disagree": 0}, "on_each_pair's_order": {"agree": 2, "disagree": 1}}, "rev-vdW-DF2 against r²SCAN+rVV10": {"on_each_member's_sign": {"agree": 3, "disagree": 0}, "on_each_pair's_order": {"agree": 3, "disagree": 0}, "mean_difference": -0.337, "mean_absolute_difference_as_percent_of_the_mean_size": 10.4, "mean_absolute_difference_in_changes_between_members_as_percent_of_their_mean_size": 20.7}, "RPBE against r²SCAN+rVV10": {"on_each_member's_sign": {"agree": 3, "disagree": 0}, "on_each_pair's_order": {"agree": 2, "disagree": 1}, "mean_difference": -1.87, "mean_absolute_difference_as_percent_of_the_mean_size": 57.7, "mean_absolute_difference_in_changes_between_members_as_percent_of_their_mean_size": 103.4}}}]}